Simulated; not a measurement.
{"formula": "C11H15NO3", "space_group": "P-1", "property": "relaxed structure and formation energy", "method": {"name": "r²SCAN+rVV10", "program": "dft", "known_error": "On molecular and organic crystals with hydrogen in our tests, none with a Hubbard U, it put 14 formation energies 0.1 eV per atom below their measured enthalpies, and made volumes 5% too small, on average. Its competing phases and elements may have used any of our builds. Put on one zero, their energies agreed within 0.13 meV per atom in nine of ten, but about one magnetic run in fifty ended in another state."}, "notes": ["The hull is built from a list of measured and predicted phases of these elements, in the same method. Most of those were relaxed by a learned potential and then loosely by DFT, which in a few left the potential's cell as it was.", "The formation energy leaves out zero-point energy, which matters with so much hydrogen, and in our tests those of compounds rich in N–H bonds lay 0.06 to 0.19 eV per atom below their measured enthalpies.", "The cohesive energy is relative to free atoms, and not to free molecules.", "An organic compound can lie far above the hull and still keep, since its bonds change only over high barriers.", "The groups are judged by their atoms' distances, and leave out bonds to metals.", "A label such as C1 counts that element's sites, in the structure's order.", "The formation energy is relative to graphite, H₂ molecules, O₂ molecules and N₂ molecules.", "Our list of phases has no other structure of this formula, so none was compared.", "In a crystal of molecules, the gap in r²SCAN+rVV10 was typically 35 to 45% narrower than by G₀W₀ in our tests."], "structure": {"cell": {"a": 5.034, "b": 9.106, "c": 11.82, "alpha": 67.07, "beta": 83.5, "gamma": 85.73}, "sites": [["C", "2i", 0.0172, 0.2789, 0.1301], ["C", "2i", 0.0271, 0.7899, 0.5488], ["C", "2i", 0.079, 0.7455, 0.6756], ["C", "2i", 0.1588, 0.6296, 0.3358], ["C", "2i", 0.1616, 0.6649, 0.1981], ["C", "2i", 0.2109, 0.7799, 0.3556], ["C", "2i", 0.2289, 0.6436, 0.8637], ["C", "2i", 0.2905, 0.6597, 0.7408], ["C", "2i", 0.42, 0.7422, 0.1263], ["C", "2i", 0.4771, 0.849, 0.2885], ["C", "2i", 0.4732, 0.8887, 0.1515], ["H", "2i", 0.0319, 0.4195, 0.6148], ["H", "2i", -0.0078, 0.7463, 0.1617], ["H", "2i", 0.0507, 0.8705, 0.3241], ["H", "2i", 0.1339, 0.2645, 0.0525], ["H", "2i", 0.1309, 0.5555, 0.1845], ["H", "2i", 0.2757, 0.1481, 0.2689], ["H", "2i", 0.315, 0.5398, 0.3769], ["H", "2i", 0.3475, 0.5828, 0.9402], ["H", "2i", 0.3163, 0.9811, 0.1169], ["H", "2i", 0.3368, 0.0583, 0.8956], ["H", "2i", 0.4086, 0.7751, 0.0275], ["H", "2i", 0.3649, 0.242, 0.6743], ["H", "2i", 0.468, 0.6174, 0.7012], ["H", "2i", 0.3866, 0.0412, 0.6184], ["H", "2i", 0.4127, 0.3445, 0.8468], ["O", "2i", 0.1779, 0.1397, 0.4939], ["O", "2i", 0.2281, 0.741, 0.4852], ["O", "2i", 0.4695, 0.0103, 0.6953], ["N", "2i", 0.1058, 0.2185, 0.2437]], "relaxed_in": "r²SCAN+rVV10", "before_relaxation": {"source": "a measured one from the Crystallography Open Database", "space_group": "P-1", "cell": {"a": 5.266, "b": 9.35, "c": 11.932, "alpha": 67.44, "beta": 84.84, "gamma": 85.74}, "sites": [["C", "2i", 0.0092, 0.2808, 0.1373], ["C", "2i", 0.0279, 0.7872, 0.5457], ["C", "2i", 0.0787, 0.7427, 0.672], ["C", "2i", 0.1581, 0.6373, 0.3328], ["C", "2i", 0.1646, 0.6718, 0.1971], ["C", "2i", 0.2064, 0.7813, 0.3553], ["C", "2i", 0.2215, 0.6461, 0.8581], ["C", "2i", 0.2787, 0.6614, 0.7375], ["C", "2i", 0.4105, 0.7451, 0.1317], ["C", "2i", 0.4583, 0.8484, 0.2934], ["C", "2i", 0.459, 0.8864, 0.1583], ["H", "2i", 0.0073, 0.4009, 0.6293], ["H", "2i", 0.0211, 0.7414, 0.1626], ["H", "2i", 0.0673, 0.859, 0.3252], ["H", "2i", 0.0933, 0.2722, 0.0681], ["H", "2i", 0.1477, 0.5763, 0.185], ["H", "2i", 0.2396, 0.1717, 0.269], ["H", "2i", 0.287, 0.5571, 0.3696], ["H", "2i", 0.3226, 0.5952, 0.9231], ["H", "2i", 0.3282, 0.9665, 0.1241], ["H", "2i", 0.3773, 0.0735, 0.8805], ["H", "2i", 0.4009, 0.7751, 0.0448], ["H", "2i", 0.4032, 0.2282, 0.6731], ["H", "2i", 0.4259, 0.6233, 0.7073], ["H", "2i", 0.4295, 0.0354, 0.6254], ["H", "2i", 0.4482, 0.3303, 0.8428], ["O", "2i", 0.1654, 0.1452, 0.4987], ["O", "2i", 0.2214, 0.7418, 0.4843], ["O", "2i", 0.4987, 0.0133, 0.6891], ["N", "2i", 0.0967, 0.2225, 0.2498]]}}, "values": {"formation_energy_eV_per_atom": -0.289, "energy_above_hull_meV_per_atom": 146, "cohesive_energy_eV_per_atom": 4.73, "band_gap_eV": 3.52, "gap_is_direct": false, "least_direct_gap_eV": 3.58, "density_g_per_cm3": 1.4, "volume_Å3_per_atom": 8.26, "magnetic_order": "none", "covalent_groups_of_non_metals_per_formula_unit": {"C11H15NO3": 1}, "dimensions_of_bonding": 0, "is_polar": false, "nearest_neighbours_Å": {"H–O": 0.97, "H–N": 1.03, "C–H": 1.08, "C–O": 1.22, "C–N": 1.35}, "neighbours": {"C1": "1 H at 1.08 Å, 1 N at 1.35 Å and 1 C at 1.39 Å (N–C–C 109°)", "C2": "2 O at 1.22 and 1.34 Å and 1 C at 1.44 Å", "C3": "1 N at 1.37 Å and 2 C at 1.39 and 1.44 Å", "C4, C5, C9 and C11": "2 H at 1.09 to 1.10 Å (106 to 107° apart) and 2 C at 1.52 to 1.53 Å (C–C–C 111 to 112°)", "C6 and C10": "1 H at 1.09 to 1.10 Å, 1 O at 1.42 to 1.44 Å and 2 C at 1.52 Å", "C7 and C8": "1 H at 1.08 Å and 2 C at 1.39 to 1.40 Å (C–C–C 107°)", "H1, H2, H3, H4, H5, H7, H8, H9, H10, H11, H12, H13 and H15": "1 C at 1.08 to 1.10 Å", "H6": "1 N at 1.03 Å, facing 1 O at 1.81 Å (N–H···O 166°)", "H14": "1 O at 0.97 Å, facing 1 O at 1.80 Å (O–H···O 163°)", "O1": "1 C at 1.22 Å", "O2": "2 C at 1.34 and 1.44 Å (119° apart)", "O3": "1 H at 0.97 Å and 1 C at 1.42 Å", "N": "1 H at 1.03 Å and 2 C at 1.35 and 1.37 Å (C–N–C 109°)"}, "lowest_mixture_of_other_formulas": [{"formula": "C", "share_of_atoms": 0.317}, {"formula": "CH4", "space_group": "I-43m", "share_of_atoms": 0.25, "formation_energy_eV_per_atom": -0.258, "structure_is_from": "the Materials Project"}, {"formula": "NH3·H2O", "space_group": "Pbca", "share_of_atoms": 0.233, "formation_energy_eV_per_atom": -0.675}, {"formula": "H2O", "space_group": "R-3", "share_of_atoms": 0.2, "formation_energy_eV_per_atom": -1.067, "structure_is_from": "the Materials Project"}], "energy_above_that_mixture_meV_per_atom": 146}, "measured": ["Measured at an unlisted temperature: a = 5.266 Å, b = 9.350 Å, c = 11.932 Å, α = 67.44°, β = 84.84° and γ = 85.74° (Dong and Yin, Acta Crystallographica E, 2007; COD 2213489). The relaxed volume is 8.2% smaller. In the measured cell, the relaxed fractional coordinates put every atom but H within 0.17 Å of its measured place, and every H within 0.30 Å. A measured place of H is often rough, above all where it was found with X-rays, which hardly see H and put it too near the atom that it is bonded to."], "notes_on_the_results": {"notes": ["DFT reaches this structure both by itself and after a learned potential has taken the relaxation's first steps. No distortion of lower symmetry was looked for, except any that an order of spins or orbitals brings, so the crystal may be unstable against one.", "Its volume ends 8% smaller than in the measured structure from which it began. The calculation leaves out thermal and zero-point expansion.", "The strongest bonds, judged by their lengths, form separate C₁₁H₁₅O₃N groups, and the shortest contact between those is H–O at 1.80 Å. Between atoms other than H it is O–O at 2.75 Å.", "No moments survive from a start with parallel spins.", "The band gap is indirect, from the zone-boundary point k = (0, 0, 0.5) to the zone-boundary point k = (0.5, 0, 0.5). The least direct gap lies at the zone-boundary point k = (0.5, 0, 0.5). Here k is in the reciprocal axes of the conventional cell."]}, "run_times": {"relaxation_and_ground_state": ["The learned potential PET-MAD, first guess at the structure, which DFT may not use (60 atoms): 23 s on 4 vCPUs (Intel Xeon).", "r²SCAN+rVV10 single point, 2 runs (60 atoms, 24 k-points, spin-polarised): 16 to 17 s each on 16 vCPUs (AMD EPYC).", "r²SCAN+rVV10 relaxation, 5 runs (60 atoms): from 13 s (24 k-points, 2 steps) to 32 s (24 k-points, 13 steps) on 16 vCPUs (AMD EPYC), summing to 1.8 min.", "r²SCAN+rVV10 single point with band energies, 3 runs (60 atoms, 24 k-points): from 10 s (bands at 15 k-points) to 23 s (bands at 82 k-points) on 16 vCPUs (AMD EPYC), summing to 46 s.", "Together these used 51 vCPU-minutes."]}}